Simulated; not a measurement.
{"formula": "Ag2O3", "space_group": "Fdd2", "property": "point defect", "of": {"defect": "Cl on O's site", "site": ["O", "8a", 0, 0, 0.0864]}, "method": {"name": "HSE06 supercell at one k-point, with the atoms held where r²SCAN left them after a search in PBEsol, and corrected for its size", "program": "VASP 6.6.1, with our DFT code for the band gap and the permittivities, and pydefect 0.10.1 for the correction"}, "notes": ["Only the nearest neighbours are listed, so longer bonds may be left out.", "The remaining notes are on the crystal's structure and ground state.", "In our tests on oxides and fluorides of Cu or Ag that is beyond divalent, the gap in r²SCAN was typically 45 to 65% narrower than HSE06's, which may itself be too wide."], "caution": "Some of these results are doubtful; see the notes after them.", "values": {"host_band_gap_eV": 1.75, "stable_charges": [1, 0], "further_charges_may_be_stable": true, "transition_levels": [{"charges": "+1/0", "above_valence_band_eV": null, "below_conduction_band_eV": null}]}, "structure": {"cell": {"a": 10.495, "b": 12.902, "c": 3.695}, "sites": [["Ag", "16b", 0.1175, 0.2035, 0], ["O", "8a", 0, 0, 0.0864], ["O", "16b", 0.0173, 0.3323, 0.1199]], "relaxed_in": "r²SCAN", "starting_structure": "a measured one from the Crystallography Open Database"}, "ground_state": {"method": "r²SCAN", "program": "our DFT code", "energy_above_hull_meV_per_atom": 86, "magnetic_order": "none"}, "notes_on_the_results": {"notes": ["Charges from +1 to −1 were calculated, in a supercell of 80 atoms whose images lie 10.5 Å apart. There, at one mean-value k-point, away from Γ, VASP relaxed ten defect structures with PBEsol, and then, with r²SCAN, the best at each charge that the defect held. A relaxation stops, often at its first step in the second functional, once it is predicted to gain under 4 meV more in the first or 8 meV in the second, and that gain is counted. One that runs out of steps may have up to 50 meV left. The size correction (after Kumagai and Oba) uses a static permittivity of 9.2 to 15.6 by axis. Of two sites it is on the one that is lowest at a charge of +1, by 0.60 eV in PBEsol. Its other charges were started only there, and on another site its levels may differ.", "VASP then ran HSE06 on two of the defect's structures and on the perfect cell, with the atoms held. Those are the states that were stable in r²SCAN or might become so, and the hybrid hasn't tested any other charge. The valence-band top is the perfect cell's highest level, moved by r²SCAN's step from its k-point to the true top, and the gap of 1.8 eV is HSE06's by our DFT code.", "A carrier that is widely spread in r²SCAN isn't shown to be localised in the hybrid. In so small a cell its exchange with itself and the size correction then make its level too deep, so that isn't settled.", "As the Fermi level rises through the gap, the defect's charge goes from +1 to 0. (+1/0) isn't settled, and came out 1.35 eV above the valence-band top and 0.40 eV below the conduction-band bottom. No negative state was found to be stable in the gap.", "Counting from the valence-band top, the study from r²SCAN's energies, in the same gap, has (+1/0) shallow, about 0.075 eV from the conduction-band bottom by a hydrogen-like model.", "At a charge of +1, it has 4 Ag at 2.28 to 2.77 Å, where O had 4 Ag at 1.96 to 2.88 Å, and lies 0.3 Å off the site. At a charge of 0, with one unpaired electron and 32% of the atoms' spin on one Ag, it has 4 Ag at 2.28 to 2.76 Å, where O had 4 Ag at 1.96 to 2.88 Å, and lies 0.3 Å off the site.", "At a charge of 0, HSE06 leaves a force of 0.7 eV/Å, net of any in the perfect cell, on an atom, so that state might gain up to some tenths of an eV by relaxing.", "At a charge of −1 the extra electrons spread widely from each of the search's usual starting structures that settled in PBEsol, whose conduction band lies too low. So three distorted starting structures were relaxed again at a k-point where that band lies 0.29 eV higher. None gave a settled structure with those electrons localised in the gap. A DX centre isn't ruled out."], "on_the_method": {"known_error": "Twenty donors' levels were 0.13 eV from measured ones on average, but the eight deeper than 0.1 eV were 0.3 off and the worst 1.2."}}, "run_times": {"this_property": ["Our DFT code, r²SCAN single point (10 atoms, 81 k-points): 11 s on 4 vCPUs (AMD EPYC).", "Our DFT code, HSE06 single point with band energies (10 atoms, 192 k-points, bands at 5 k-points): 1.9 min on 16 vCPUs (AMD EPYC).", "Our DFT code, r²SCAN single point with band energies (10 atoms, 192 k-points, bands at 4 k-points): 13 s on 4 vCPUs (AMD EPYC).", "Our DFT code, r²SCAN DFPT Γ-point phonons, permittivity and Born charges with their ground state (10 atoms, 192 k-points, further k-points of its own for the field's response): 2.8 min on 4 vCPUs (Intel Xeon Platinum 8488C).", "pydefect, finite-size charge corrections, 10 runs: 2 to 3 s each on 4 vCPUs, summing to 21 s.", "Its runs, timed or not, include those on the perfect crystal, and the semilocal search for the defect's structures."]}}